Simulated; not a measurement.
{"material": "amorphous Si₀.₈Hf₀.₂O₂ on 4H-SiC", "family": "amorphous insulators on GaN and silicon carbide", "design": {"channel": "4H-SiC", "host": "Si", "guest": "Hf", "share": 0.2, "nitrogen": 0}, "what": "one cell of amorphous Si₀.₈Hf₀.₂O₂", "formula": "Hf7O70Si28", "method": "Quenched from the melt with the learned potential PET-MAD, which also gave the vibrations, and relaxed with its cell in r²SCAN (our DFT code). The gap with vibrations is from one snapshot, so its difference from the gap at rest is noisy. A gap is at Γ. It passes over one filled level for every 20 anions, and up to as many empty ones that are spread over fewer than ten atoms. The optical permittivity is from r²SCAN in VASP.", "check_against_measurements": {"summary": "Barriers for holes were compared with 18 photoemission values from three groups, mostly of simple oxides on GaN. A change of insulator within one group's values was 0.63 eV off, against 1.03 eV for predicting no change, but among the metal oxides alone it was hardly better than predicting no change. Barriers for electrons failed the same check (1.6 eV off, no better than no change), and oxynitrides, the interface's own dipole and the other properties are unchecked.", "properties": {"barrier for holes": {"bar": "missed, with an error in a change of 0.63 eV, where 0.5 was allowed and predicting no change gives 1.03", "least_change_taken_as_resolved": "0.65 eV"}}, "failed": {"barrier for electrons": "an error in a change of 1.63 eV, against a bar of 0.50 and 1.60 for predicting no change"}}, "known_limit": "Against 12 measured cases on GaN and SiC, ten of this method's conduction edges were within about 0.8 eV, as often high as low. MgO's was about 3 eV too low, and that of an oxide of Al and Ti 1.5 eV too high. So a change in the barrier for electrons between insulators was no better than predicting none.", "caveats": ["By our own rule, a cell is partly crystallised if its cations' strongest Bragg peak is over half a perfect crystal's. Glassy ones have 0.15 to 0.4 of it, and some lie between.", "The hybrid's gaps of these glasses can miss those of real films by about 2 eV either way. Silica's is 9.9 eV against a measured 8.9 (Afanas'ev and Stesmans, 2000), and MgO's barriers on GaN are 2.3 eV for holes and 0.1 for electrons, against a measured 1.2 and 2.8 (Supardan and colleagues, 2019)."], "quench_ps": 13.8, "partly_crystallised": false, "density_g_cm3": 3.363, "optical_permittivity_zz": 2.388, "gap_ev": {"r2scan": 6.024, "hse06": 6.934, "dielectric_dependent_pbe0": 9.42, "dielectric_dependent_pbe0_with_vibrations": 9.069}, "cations": {"Hf": {"anions_around": 5.429, "median_bond_angstrom": 2.01}, "Si": {"anions_around": 4.0, "median_bond_angstrom": 1.621}}, "largest_force_left_ev_angstrom": 0.024, "structure_from_learned_potential": {"lattice_angstrom": [[11.713, 0.0, 0.0], [0.0, 11.713, 0.0], [0.0, 0.0, 11.713]], "sites_fractional": [["O", 0.2054, 0.2353, 0.0732], ["Si", 0.1983, 0.9066, 0.8524], ["Si", 0.9829, 0.972, 0.0064], ["O", 0.6851, 0.7873, 0.6795], ["Hf", 0.4515, 0.3802, 0.2502], ["O", 0.0846, 0.5717, 0.8812], ["O", 0.5504, 0.3113, 0.1088], ["Hf", 0.6748, 0.968, 0.3366], ["O", 0.8939, 0.8702, 0.0395], ["O", 0.5598, 0.539, 0.7815], ["Si", 0.9021, 0.0921, 0.785], ["O", 0.4207, 0.3519, 0.7621], ["O", 0.8102, 0.6293, 0.2339], ["Si", 0.4318, 0.8322, 0.9805], ["O", 0.0988, 0.9315, 0.945], ["O", 0.2446, 0.6627, 0.1836], ["O", 0.1272, 0.4409, 0.0499], ["O", 0.2915, 0.5711, 0.9753], ["O", 0.8104, 0.1952, 0.7862], ["Si", 0.3426, 0.6161, 0.0973], ["O", 0.7719, 0.3275, 0.1258], ["O", 0.6032, 0.6696, 0.2662], ["Si", 0.1941, 0.5368, 0.5586], ["O", 0.1523, 0.3612, 0.2528], ["O", 0.4836, 0.937, 0.0487], ["O", 0.5024, 0.2328, 0.3947], ["O", 0.0273, 0.1333, 0.7396], ["Si", 0.2053, 0.3664, 0.3798], ["O", 0.5606, 0.0056, 0.4805], ["O", 0.8652, 0.2142, 0.2939], ["O", 0.693, 0.8124, 0.4373], ["Si", 0.6928, 0.6445, 0.1626], ["Si", 0.2856, 0.3548, 0.7357], ["Si", 0.4484, 0.9383, 0.4349], ["O", 0.0914, 0.592, 0.6299], ["O", 0.3711, 0.2059, 0.2258], ["O", 0.2785, 0.6385, 0.5113], ["O", 0.6168, 0.1266, 0.8931], ["Si", 0.4541, 0.133, 0.3138], ["O", 0.369, 0.8518, 0.505], ["Si", 0.3025, 0.1469, 0.1102], ["O", 0.7769, 0.8856, 0.2368], ["O", 0.9231, 0.7872, 0.6034], ["O", 0.7682, 0.256, 0.4875], ["O", 0.5221, 0.7942, 0.8838], ["O", 0.1091, 0.0444, 0.3408], ["Si", 0.8546, 0.1699, 0.4251], ["Hf", 0.0238, 0.7161, 0.7176], ["O", 0.2675, 0.4493, 0.6367], ["O", 0.2321, 0.2325, 0.7011], ["Si", 0.159, 0.1145, 0.6996], ["Si", 0.1854, 0.493, 0.9366], ["O", 0.9229, 0.439, 0.246], ["O", 0.8484, 0.9933, 0.7021], ["Si", 0.1106, 0.1267, 0.4525], ["Si", 0.1216, 0.7225, 0.1752], ["O", 0.187, 0.2395, 0.4323], ["Si", 0.887, 0.3127, 0.199], ["O", 0.1409, 0.4636, 0.4539], ["O", 0.6392, 0.3349, 0.8127], ["Si", 0.5463, 0.4088, 0.7422], ["Si", 0.3876, 0.7165, 0.5389], ["O", 0.9185, 0.0553, 0.918], ["O", 0.1578, 0.067, 0.568], ["O", 0.245, 0.0315, 0.1594], ["Si", 0.6717, 0.2014, 0.7934], ["Si", 0.7682, 0.8757, 0.0983], ["O", 0.2231, 0.0235, 0.7815], ["O", 0.0223, 0.0265, 0.1291], ["Hf", 0.5619, 0.085, 0.0433], ["O", 0.663, 0.5268, 0.0945], ["O", 0.6178, 0.1626, 0.6703], ["Si", 0.5844, 0.7422, 0.3792], ["Hf", 0.7887, 0.8794, 0.5929], ["O", 0.082, 0.724, 0.042], ["Hf", 0.6087, 0.2524, 0.532], ["Si", 0.9256, 0.5677, 0.1944], ["Si", 0.9968, 0.6472, 0.9635], ["O", 0.4218, 0.7237, 0.0669], ["O", 0.4049, 0.5111, 0.1597], ["O", 0.7956, 0.0402, 0.4343], ["O", 0.7045, 0.9908, 0.0632], ["Si", 0.6541, 0.3961, 0.1469], ["O", 0.1266, 0.8503, 0.2266], ["O", 0.9242, 0.5705, 0.0535], ["Si", 0.1248, 0.9883, 0.2149], ["O", 0.5139, 0.8586, 0.3342], ["O", 0.5729, 0.3955, 0.605], ["O", 0.3983, 0.1375, 0.0179], ["O", 0.032, 0.641, 0.2428], ["Hf", 0.5608, 0.7036, 0.7557], ["O", 0.3101, 0.8613, 0.9187], ["O", 0.3379, 0.3988, 0.3738], ["O", 0.6135, 0.418, 0.2806], ["O", 0.7041, 0.7524, 0.0757], ["O", 0.9795, 0.1639, 0.4798], ["O", 0.9916, 0.2734, 0.1187], ["O", 0.9292, 0.7081, 0.8606], ["Si", 0.1183, 0.327, 0.1251], ["O", 0.5634, 0.078, 0.2437], ["O", 0.2193, 0.3944, 0.8499], ["O", 0.1493, 0.8136, 0.7618], ["O", 0.4194, 0.714, 0.6709], ["O", 0.3737, 0.036, 0.3715], ["O", 0.5023, 0.6757, 0.4673]]}, "structure_after_r2scan": {"lattice_angstrom": [[11.715, -0.351, -0.255], [-0.351, 11.494, -0.023], [-0.255, -0.023, 11.586]], "sites_fractional": [["O", 0.1894, 0.2197, 0.0677], ["Si", 0.1901, 0.9067, 0.8567], ["Si", 0.983, 0.9781, 0.0039], ["O", 0.6792, 0.8158, 0.6807], ["Hf", 0.4522, 0.3858, 0.2551], ["O", 0.0733, 0.5625, 0.8789], ["O", 0.5389, 0.3032, 0.1048], ["Hf", 0.6859, 0.9715, 0.3099], ["O", 0.8748, 0.8862, 0.025], ["O", 0.6038, 0.5441, 0.7607], ["Si", 0.9149, 0.1124, 0.7826], ["O", 0.4301, 0.3817, 0.769], ["O", 0.8058, 0.6206, 0.2275], ["Si", 0.4272, 0.8325, 0.9798], ["O", 0.0931, 0.9265, 0.9492], ["O", 0.2399, 0.6552, 0.1901], ["O", 0.125, 0.4288, 0.0439], ["O", 0.2821, 0.5812, 0.9765], ["O", 0.823, 0.2115, 0.7905], ["Si", 0.3375, 0.62, 0.1033], ["O", 0.7591, 0.3209, 0.1157], ["O", 0.601, 0.6709, 0.258], ["Si", 0.1886, 0.541, 0.554], ["O", 0.1491, 0.3471, 0.25], ["O", 0.4931, 0.9458, 0.0333], ["O", 0.4994, 0.2443, 0.3963], ["O", 0.0398, 0.1627, 0.7416], ["Si", 0.2088, 0.3681, 0.3775], ["O", 0.575, 0.0284, 0.4741], ["O", 0.8438, 0.2003, 0.2879], ["O", 0.6911, 0.8165, 0.4351], ["Si", 0.6872, 0.642, 0.1566], ["Si", 0.2956, 0.3688, 0.7348], ["Si", 0.4629, 0.9454, 0.4324], ["O", 0.0857, 0.5889, 0.6231], ["O", 0.3628, 0.2106, 0.225], ["O", 0.2697, 0.6494, 0.5044], ["O", 0.6482, 0.1303, 0.9198], ["Si", 0.45, 0.1398, 0.3132], ["O", 0.3934, 0.8557, 0.5115], ["Si", 0.2947, 0.1439, 0.1066], ["O", 0.7981, 0.8683, 0.2475], ["O", 0.9119, 0.7825, 0.6074], ["O", 0.7711, 0.2411, 0.4943], ["O", 0.5062, 0.7775, 0.8865], ["O", 0.1133, 0.0417, 0.3452], ["Si", 0.8569, 0.1661, 0.4249], ["Hf", 0.0117, 0.7028, 0.7164], ["O", 0.2686, 0.46, 0.6335], ["O", 0.2545, 0.2363, 0.6997], ["Si", 0.1643, 0.1244, 0.7042], ["Si", 0.1794, 0.4909, 0.933], ["O", 0.913, 0.4272, 0.2519], ["O", 0.8635, 0.0112, 0.6935], ["Si", 0.1153, 0.13, 0.4541], ["Si", 0.1187, 0.7135, 0.1809], ["O", 0.2036, 0.2406, 0.4375], ["Si", 0.8739, 0.3018, 0.1939], ["O", 0.1381, 0.4602, 0.4465], ["O", 0.644, 0.334, 0.824], ["Si", 0.5637, 0.4093, 0.7391], ["Si", 0.3928, 0.714, 0.5326], ["O", 0.9352, 0.0726, 0.9164], ["O", 0.1504, 0.0679, 0.5742], ["O", 0.2456, 0.0231, 0.1615], ["Si", 0.6852, 0.2028, 0.8079], ["Si", 0.7695, 0.8779, 0.1095], ["O", 0.2161, 0.0292, 0.7908], ["O", 0.0233, 0.0216, 0.1343], ["Hf", 0.5562, 0.1044, 0.0538], ["O", 0.6526, 0.5245, 0.0799], ["O", 0.6235, 0.1457, 0.6903], ["Si", 0.5819, 0.7437, 0.3716], ["Hf", 0.7932, 0.8894, 0.5859], ["O", 0.072, 0.7168, 0.0466], ["Hf", 0.6125, 0.2186, 0.5384], ["Si", 0.9178, 0.5564, 0.196], ["Si", 0.9875, 0.6324, 0.963], ["O", 0.4153, 0.7371, 0.0828], ["O", 0.4031, 0.5125, 0.1569], ["O", 0.8065, 0.0289, 0.4333], ["O", 0.6977, 0.9964, 0.1249], ["Si", 0.6474, 0.3936, 0.1377], ["O", 0.126, 0.8426, 0.2358], ["O", 0.9178, 0.5506, 0.0536], ["Si", 0.1264, 0.9818, 0.2206], ["O", 0.5194, 0.8667, 0.3274], ["O", 0.5799, 0.3671, 0.6067], ["O", 0.3898, 0.1366, 0.0163], ["O", 0.0286, 0.6303, 0.2492], ["Hf", 0.5723, 0.7083, 0.7575], ["O", 0.3028, 0.8617, 0.922], ["O", 0.3397, 0.4149, 0.371], ["O", 0.6195, 0.4228, 0.2723], ["O", 0.698, 0.7551, 0.0726], ["O", 0.9885, 0.1784, 0.4669], ["O", 0.9765, 0.2647, 0.1157], ["O", 0.9179, 0.6932, 0.8597], ["Si", 0.1088, 0.3138, 0.1201], ["O", 0.5554, 0.0913, 0.2427], ["O", 0.2212, 0.3992, 0.8441], ["O", 0.1364, 0.8115, 0.7632], ["O", 0.4327, 0.6943, 0.6632], ["O", 0.3766, 0.0343, 0.3725], ["O", 0.4926, 0.6713, 0.4491]]}, "run_times": ["r²SCAN and HSE06 on the channel's crystal in our DFT code (8 atoms): 8 s on 16 vCPUs (Intel Xeon).", "melt, quench and vibrations of the glass with PET-MAD, 6 runs (105 atoms): 878 to 936 s each on 4 vCPUs (Intel Xeon).", "r²SCAN relaxation of the glass in our DFT code, 6 runs (105 atoms): 92 to 231 s each on 16 vCPUs (AMD EPYC, Intel Xeon).", "levels of the glass in our DFT code, once with HSE06 and twice with dielectric-dependent PBE0, 6 runs (105 atoms): 227 to 608 s each on 16 vCPUs (AMD EPYC, Intel Xeon).", "melt and quench of the insulator on the channel with PET-MAD, 10 runs (285 atoms): 729 to 2,213 s each on 16 vCPUs (AMD EPYC, Intel Xeon).", "r²SCAN relaxation of the stack in our DFT code, 10 runs (381 atoms): 164 to 324 s each on 16 vCPUs (AMD EPYC, Intel Xeon)."]}